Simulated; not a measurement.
{"formula": "WAl4", "space_group": "Cm", "property": "relaxed structure and ground state", "method": {"name": "rev-vdW-DF2", "program": "VASP 6.6.1", "in_general": "The crystal is relaxed with density functional theory in VASP, a plane-wave PAW code, using rev-vdW-DF2, a nonlocal van der Waals functional, with spin. DFT starts from a learned potential's guess (PET-MAD or PET-OMat) where that lies near the starting structure, and from the starting structure too where the guess goes far. A few collinear magnetic orders are tried wherever a moment survives, and the relaxation keeps the starting symmetry unless such an order lowers it. All this is at 0 K, for perfectly ordered crystals, without zero-point energy, spin–orbit coupling or a Hubbard U. VASP gives the energies, forces and stresses, and our own optimiser moves the atoms and the cell, with the stress corrected for the finite cutoff."}, "values": {"volume_Å3_per_atom": 16.08, "density_g_per_cm3": 6.03, "formation_energy_eV_per_atom": -0.149, "band_gap_eV": 0.0, "magnetic_order": "none"}, "structure": {"cell": {"a": 5.267, "b": 17.78, "c": 5.23, "beta": 100.04}, "sites": [["W", "2a", 0, 0, 0], ["W", "4b", 0.1604, 0.3632, 0.6615], ["Al", "2a", 0.4865, 0, 0.8406], ["Al", "2a", 0.8441, 0, 0.4811], ["Al", "4b", 0.1756, 0.1183, 0.7773], ["Al", "4b", 0.3068, 0.2356, 0.4093], ["Al", "4b", 0.3076, 0.3769, 0.1847], ["Al", "4b", 0.3303, 0.0771, 0.3056], ["Al", "4b", 0.4665, 0.25, 0.9201]], "relaxed_in": "rev-vdW-DF2", "starting_structure": "a calculated one from the Materials Project", "before_relaxation": {"space_group": "Cm", "cell": {"a": 5.238, "b": 17.684, "c": 5.199, "beta": 99.7}, "sites": [["W", "2a", 0, 0, 0], ["W", "4b", 0.1607, 0.3634, 0.6632], ["Al", "2a", 0.486, 0, 0.8409], ["Al", "2a", 0.8436, 0, 0.4792], ["Al", "4b", 0.1753, 0.1183, 0.7773], ["Al", "4b", 0.2987, 0.2342, 0.4128], ["Al", "4b", 0.3148, 0.3754, 0.1868], ["Al", "4b", 0.3345, 0.077, 0.3039], ["Al", "4b", 0.4672, 0.2497, 0.9216]]}}, "notes_on_the_results": {"notes": ["Relaxed WAl₄: space group Cm, 15 atoms in the primitive cell, 16.08 Å³ per atom, 6.03 g/cm³", "Neighbours: W1 has 10 Al at 2.55 to 2.83 Å and 2 W at 3.34 Å. W2 has 11 Al at 2.55 to 2.84 Å and 1 W at 3.34 Å. Al1 and Al2 have 9 Al at 2.65 to 3.18 Å and 4 W at 2.69 to 2.84 Å. Al3 and Al5 have 3 W at 2.65 to 2.75 Å and 8 Al at 2.65 to 3.13 Å. Al4 has 8 Al at 2.67 to 3.00 Å and 2 W at 2.73 and 2.80 Å. Al6 has 2 W at 2.55 Å and 10 Al at 2.74 to 3.18 Å [distorted icosahedron]. Al7 has 9 Al at 2.63 to 3.06 Å and 2 W at 2.72 and 2.78 Å.", "Formation energy: −0.149 eV per atom, from bcc W (space group Im-3m) and fcc Al (space group Fm-3m).", "Magnetism: no moments survive from a start with parallel spins.", "Band gap (rev-vdW-DF2): none, so it is a metal. The density of states at the Fermi level, averaged over about 0.1 eV, is 0.38 per eV per atom."]}, "run_times": {"this_calculation": ["VASP, rev-vdW-DF2 single point, 2 runs (15 atoms): 50 s (20 k-points, spin-polarised, light settings) and 92 s (224 k-points) on 32 vCPUs (AMD EPYC).", "The learned potential PET-OMat, finite-difference Hessian to precondition DFT's relaxation (15 atoms): 14 s on 4 vCPUs (AMD EPYC).", "VASP, rev-vdW-DF2 relaxation (15 atoms, 108 k-points, 5 steps): 4.3 min on 32 vCPUs (AMD EPYC).", "VASP, rev-vdW-DF2 single point with band energies (15 atoms, 224 k-points, bands at 172 k-points): 2.1 min on 32 vCPUs (AMD EPYC).", "Together these used 4.7 vCPU-hours."]}}